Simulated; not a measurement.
{"formula": "BiTe2", "space_group": "C2/m", "property": "surface energy and band edges", "of": {"face": "(0 1 0)", "termination": "BiTe2, with BiTe2 at 2.21 Å beneath it as cut"}, "method": {"name": "r²SCAN+rVV10 on a slab, with HSE06 for the band edges that are marked so", "program": "dft", "known_error": "In our tests on ten faces, ionisation energies were on average 0.4 eV off in HSE06 and 0.8 in r²SCAN, and up to 1.1 and 1.7 too low (MgO), and seven faces' affinities 0.3 and 0.4 eV off on average, and up to 0.9 and 1.2; the surface energy is untested."}, "notes": ["Layers, chains or molecules can stay where the learned potential left them, with forces under the limit, so the outer atoms' moves are unsure.", "The cut breaks 8.4 Bi–Te (3.14 to 3.20 Å) bonds per nm², for the two new faces together.", "The slab is bare and stoichiometric. A learned potential (PET-OMat) chose its cut and starting positions, from which r²SCAN+rVV10 relaxed it, with its middle held. A reconstruction may have been missed.", "The remaining notes are on the crystal's structure and ground state.", "Without spin–orbit coupling, the gap in r²SCAN+rVV10 of a compound of Pb, Bi or Po can be far wider than the real one, as it is in PbTe and Bi₂Te₃.", "With spin–orbit coupling a gap in r²SCAN+rVV10 is usually too narrow, so it needn't be nearer the real one than the gap without."], "caution": "Some of these results are doubtful; see the notes after them.", "structure": {"cell": {"a": 18.362, "b": 4.422, "c": 13.193, "beta": 128.14}, "sites": [["Bi", "4i", 0.1164, 0, 0.4045], ["Bi", "4i", 0.1969, 0, 0.0854], ["Te", "4i", 0.1542, 0, 0.8325], ["Te", "4i", 0.2954, 0, 0.6616], ["Te", "4i", 0.4082, 0, 0.4494], ["Te", "4i", 0.4624, 0, 0.0645]], "relaxed_in": "r²SCAN+rVV10", "starting_structure": "a guess, made by putting other elements into another crystal's structure, and relaxing or resizing it with learned potentials", "slab": {"atoms": 96, "thickness_A": 17.7, "surface_cell": {"a": 13.19, "b": 14.56, "gamma": 82.7}}}, "values": {"surface_energy_J_per_m2": 0.43, "ionisation_energy_eV": 4.92, "electron_affinity_eV": 4.42, "ionisation_energy_hse06_eV": 5.02, "electron_affinity_hse06_eV": 4.32, "gap_at_face_eV": 0.5, "tensile_surface_stress_averaged_over_directions_N_per_m": 0.2, "outer_atoms_move_out_from_slab_middle_A": {"Te": {"least": -0.06, "greatest": 0.21}, "Bi": -0.35}}, "ground_state": {"method": "r²SCAN+rVV10", "program": "dft", "energy_above_hull_meV_per_atom": 47, "magnetic_order": "none"}, "notes_on_the_results": {"notes": ["The values leave out spin–orbit coupling, which takes the crystal's gap from 0.50 to 0.00 eV, and can move both band edges. If it inverts the bands, the real face may have states that cross the gap.", "The remaining notes are on the crystal's structure and ground state.", "Learned potentials relaxed some other structures of this formula and put them higher, and DFT didn't calculate them, so one may still be lower."]}, "run_times": {"this_property": ["The learned potential PET-OMat, first guess at the structure, which DFT may not use (12 atoms): 7 s on 4 vCPUs (Intel Xeon).", "The learned potential PET-OMat, screening and relaxations of candidate slabs, 3 runs (at most 128 atoms): from 78 s (1 face) to 6.0 min (16 faces) on 16 vCPUs (AMD EPYC), summing to 9.4 min.", "r²SCAN+rVV10 single point, 13 runs: from 8 s (12 atoms, 84 k-points) to 3.0 min (60 atoms, 39 k-points, cell with vacuum) on 16 vCPUs (AMD EPYC), summing to 10 min.", "r²SCAN+rVV10 relaxation in a fixed cell, 7 runs (cell with vacuum): from 51 s (24 atoms, 15 k-points, 6 steps) to 3.8 min (60 atoms, 18 k-points, 9 steps) on 16 vCPUs (AMD EPYC), summing to 14 min.", "r²SCAN+rVV10 single point with band energies, 2 runs (cell with vacuum): 1.8 min (36 atoms, 21 k-points, bands at 26 k-points) and 4.3 min (96 atoms, 6 k-points, bands at 14 k-points) on 16 vCPUs (AMD EPYC).", "r²SCAN+rVV10 single point with band energies, 2 runs (12 atoms, 48 k-points, bands at 1 k-point): 14 to 15 s each on 4 vCPUs (AMD EPYC).", "HSE06 single point with band energies (12 atoms, 48 k-points, bands at 6 k-points): 30 s on 32 vCPUs (AMD EPYC).", "HSE06 single point, 3 runs (cell with vacuum): from 93 s (24 atoms, 8 k-points) to 6.2 min (60 atoms, 4 k-points) on 16 vCPUs (AMD EPYC), summing to 9.4 min.", "Together these used 14 vCPU-hours.", "These runs were for 3 cuts of its faces together."]}}